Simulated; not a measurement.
{"formula": "PbO", "space_group": "P2_12_12_1", "property": "electric field gradients and quadrupole couplings", "method": {"name": "r²SCAN", "program": "dft", "known_error": "In our tests on 74 crystals, 83 quadrupole couplings of various elements lay typically 10% from the measured ones, and within 25% four times in five, though small ones can be far off."}, "notes": ["The gradients are for atoms at rest. Vzz is the tensor's principal value of largest size. A coupling is the size of eQVzz/h, for the isotope's tabulated quadrupole moment Q (Stone, IAEA, INDC(NDS)-0833, 2021). A site's number counts its element's sites in the structure's order.", "Spin–orbit coupling is left out, which can move the gradients at and beside Pb. In our tests it moved some heavy elements' by next to nothing, and Bi's in Bi₂Se₃ by over half.", "We haven't compared a gradient at Pb1 and Pb2 with measurement, so the known error doesn't cover it.", "The remaining notes are on the crystal's structure and ground state.", "The gap in r²SCAN is typically 20 to 30% too narrow, by our tests.", "With spin–orbit coupling a gap in r²SCAN is usually too narrow, so it needn't be nearer the real one than the gap without."], "caution": "The crystal's structure or ground state is in some doubt; see the notes after the results.", "structure": {"cell": {"a": 5.273, "b": 5.539, "c": 10.848}, "sites": [["Pb", "4a", 0.24, 0.0077, 0.0012], ["Pb", "4a", 0.2471, 0.4472, 0.7498], ["O", "4a", 0.1405, 0.9457, 0.2999], ["O", "4a", 0.1473, 0.3674, 0.551]], "relaxed_in": "r²SCAN", "starting_structure": "a calculated one from the Alexandria database"}, "values": {"sites": {"Pb1": {"Vzz_1e21_V_per_m2": -24.4, "asymmetry": 0.69}, "Pb2": {"Vzz_1e21_V_per_m2": -27.0, "asymmetry": 0.32}, "O1": {"Vzz_1e21_V_per_m2": -5.34, "asymmetry": 0.05, "Vzz_axis": "at 77° to its shortest bond (to Pb)", "isotope": "17O", "quadrupole_coupling_size_MHz": 3.3, "highest_NQR_line_MHz": 0.99}, "O2": {"Vzz_1e21_V_per_m2": -5.58, "asymmetry": 0.09, "Vzz_axis": "at 77° to its shortest bond (to Pb)", "isotope": "17O", "quadrupole_coupling_size_MHz": 3.45, "highest_NQR_line_MHz": 1.03}}}, "ground_state": {"method": "r²SCAN", "program": "dft", "energy_above_hull_meV_per_atom": 75, "magnetic_order": "none"}, "notes_on_the_results": {"notes": ["By Löwdin's projections, O1's p orbital along the axis of Vzz holds 1.78 electrons, and the two across it 1.60 each on average; O2's p orbital along the axis of Vzz holds 1.79 electrons, and the two across it 1.60 each on average. These counts move charge from anions to cations, so they compare only between sites with like neighbours, and to about 0.03 electron. In our tests an imbalance of under 0.2 electron followed the gradient poorly.", "The remaining notes are on the crystal's structure and ground state.", "The crystal lies 75 meV per atom above another structure of this formula, a measured one (COD 9012701) in space group P4/nmm."]}, "run_times": {"this_property": ["r²SCAN single point with electric field gradients (16 atoms, 144 k-points): 82 s on 4 vCPUs (Intel Xeon).", "r²SCAN single point (16 atoms, 144 k-points): 2.0 min on 4 vCPUs (Intel Xeon).", "Together these used 13 vCPU-minutes."]}}